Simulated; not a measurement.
{"formula": "LiZn2V3O8", "space_group": "C2/c", "property": "refractive index and optical absorption", "method": {"name": "r²SCAN+U by independent particles, moved to HSE06's gap, without excitons, local fields, phonons or spin–orbit coupling", "program": "dft", "known_error": "We have no test on magnets, and in our tests on 54 other crystals with direct gaps over 1.2 eV, it missed the refractive index measured below the gap by 3% on average."}, "notes": ["HSE06 can hold up moments and open a false gap in a compound that is really a metal, as many with one d electron or a mixed valence are.", "The onsets share the error of HSE06's gap. In our tests on seven magnetic oxides of Ti or V, HSE06's gap was 0.9 to 2.2 eV wider than the measured one.", "Coordinates of k are in the reciprocal axes of the conventional cell.", "The remaining notes are on the crystal's structure and ground state.", "In our tests on oxides, the gap in r²SCAN with a U missed measured ones by 0.5 eV on average, and was about as often too wide as too narrow.", "r²SCAN+U can choose the wrong magnetic order, or give one to a crystal that really has none."], "caution": "Some of these results are doubtful; see the notes after them.", "values": {"refractive_index_at_long_wavelengths": 2.3, "electronic_permittivity": 5.27, "refractive_index_at_589_nm": 2.68, "refractive_index_at_589_nm_by_polarisation": {"perpendicular to the bc plane": 2.17, "along b": 2.63, "along c": 3.15}, "birefringence_at_long_wavelengths": 0.402, "birefringence_at_589_nm": 0.983, "abbe_number": null, "onset_of_direct_absorption_at_1_per_μm_eV": 2.23, "onset_above_band_gap_eV": 0.19, "onset_of_direct_absorption_at_10_per_μm_eV": 2.32, "direct_absorption_at_589_nm_per_μm": 0, "efficiency_of_an_ideal_solar_cell_0.5_μm_thick_by_direct_absorption_percent": 16.5}, "structure": {"cell": {"a": 10.148, "b": 5.897, "c": 10.09, "beta": 108.67}, "sites": [["Li", "4e", 0, 0.7445, 0.25], ["Zn", "8f", 0.0686, 0.25, 0.4397], ["V", "4c", 0.25, 0.25, 0], ["V", "8f", 0.2496, 0.4916, 0.2476], ["O", "8f", 0.1353, 0.2444, 0.1355], ["O", "8f", 0.1399, 0.0176, 0.8697], ["O", "8f", 0.1409, 0.2561, 0.6415], ["O", "8f", 0.1435, 0.4859, 0.8711]], "relaxed_in": "r²SCAN+U (U = 1 eV on V)", "starting_structure": "a calculated one from the Materials Project"}, "ground_state": {"method": "r²SCAN+U", "program": "dft", "energy_above_hull_meV_per_atom": 15, "magnetic_order": "antiferromagnetic", "kind_of_order_is_decided_in_this_method": false}, "notes_on_the_results": {"notes": ["Every transition is moved up by 1.29 eV, which makes the least direct gap 2.15 eV, as in HSE06. The band gap in HSE06 is 2.04 eV, and without phonons nothing is absorbed between the two.", "The transition across r²SCAN+U's least direct gap, at the zone-boundary point k = (0.5, 0.5, 0), is forbidden or nearly so: its Kane energy 2|p|²/m is under 0.01 eV. No transition at that point up to 3.0 eV higher has a mean Kane energy of 1 eV.", "Some polarisation reaches 1 per μm at 2.19 eV, and at 2.54 eV all of them do, a spread of 0.35 eV. The first polarisation lies nearly perpendicular to the ab plane and the last perpendicular to the bc plane, 78° apart.", "Up to 9 eV, the mean ε₂, smoothed by 0.1 eV, has peaks of 5.2 at 2.4 eV, 0.71 at 3.2 eV, 4.4 at 5.2 eV and 6.3 at 8.3 eV.", "The mean index doesn't rise from 656 nm to 486, where it is 2.52 and 1.83, so it has no Abbe number.", "Sunlight (AM1.5G) offers 13.7 mA/cm² above the band gap of 2.04 eV, of which a film 500 nm thick on a mirror, with no reflection at its front, absorbs 10.4 by direct transitions. With only the radiative loss of a perfect absorber with that gap, a film's efficiency would be 16.5%. That is as uncertain as the absorption near the edge.", "The shift exceeds the gap that it corrects, so the strength of the absorption near the edge is uncertain. Where that absorption is strong, the index is uncertain too, even at long wavelengths. In a magnet one shift for all transitions is crude, and those within an ion's own shell, which colour many such crystals, are missing.", "The remaining notes are on the crystal's structure and ground state.", "The crystal's relaxation began in space group P1 with 28 atoms in the primitive cell, and ended within 0.03 Å of the higher symmetry of space group C2/c.", "The magnetic order is undecided, since the lowest states are too close to rank with confidence.", "The gap depends on the order: in r²SCAN+U and on the same k-points, another state, with a net moment of 4.0 μB per formula unit, has a gap that is 0.13 eV narrower.", "Against the structure on which the magnetic orders were first compared, the lowest one's relaxation shifts atoms by up to 0.11 Å."]}, "run_times": {"this_property": ["HSE06 single point with band energies (28 atoms, 24 k-points, bands at 5 k-points, spin-polarised): 3.1 min on 16 vCPUs (Intel Xeon).", "r²SCAN+U single point with independent-particle optics (28 atoms, 168 k-points, 213 bands, k·p interpolation between the k-points, spin-polarised): 3.5 min on 16 vCPUs (Intel Xeon).", "r²SCAN+U single point with independent-particle optics (28 atoms, 168 k-points, 1 k-point for the optics, 65 empty bands, spin-polarised): 4.7 min on 16 vCPUs (Intel Xeon).", "Together these used 3.0 vCPU-hours."]}}